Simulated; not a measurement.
{"formula": "Tl3Mn2PaTe6", "space_group": "C2/m", "property": "band gap", "method": {"name": "HSE06, without phonons or spin–orbit coupling, but for the values that name the coupling", "program": "dft", "known_error": "In our tests on 44 magnetic insulators of 3d metals, HSE06 missed the measured gap, mostly an edge of absorption, by 0.7 eV on average, and was usually too wide."}, "notes": ["That is with the moments along c, and is only an estimate, since a magnet's band edges may be other states in the two methods.", "Coordinates of k are in the reciprocal axes of the conventional cell.", "The remaining notes are on the crystal's structure and ground state.", "Few compounds of Pa have been made, so a missing competing phase is likelier than usual.", "r²SCAN+rVV10 can choose the wrong magnetic order, or give one to a crystal that really has none."], "values": {"band_gap_eV": 1.21, "gap_type": "indirect", "valence_top_at": "zone-boundary point k = (0, 0, 0.5)", "conduction_bottom_at": "zone-boundary point k = (0.5, 0.5, −0.5)", "least_direct_gap_eV": 1.4, "least_direct_gap_at": "zone-boundary point k = (0, 0, 0.5)", "band_gap_with_spin_orbit_eV": 1.06}, "structure": {"cell": {"a": 7.324, "b": 12.673, "c": 8.487, "beta": 106.75}, "sites": [["Tl", "2a", 0, 0, 0], ["Tl", "4g", 0, 0.3378, 0], ["Mn", "4h", 0, 0.1677, 0.5], ["Pa", "2d", 0, 0.5, 0.5], ["Te", "4i", 0.2265, 0, 0.7039], ["Te", "8j", 0.2386, 0.3297, 0.706]], "relaxed_in": "r²SCAN+rVV10", "starting_structure": "a calculated one from the Alexandria database"}, "ground_state": {"method": "r²SCAN+rVV10", "program": "dft", "energy_above_hull_meV_per_atom": 0, "band_gap_eV": 0.83, "band_gap_with_spin_orbit_eV": 0.68, "magnetic_order": "antiferromagnetic"}, "notes_on_the_results": {"notes": ["The gap with spin–orbit coupling is HSE06's, less the 0.15 eV that the coupling takes from the gap in r²SCAN+rVV10 on this structure.", "The coupling changes the ground state's gap by at most a third, and on average narrows its direct gaps by under a third of the least one, so the bands are taken not to be inverted by it."]}, "run_times": {"this_property": ["HSE06 single point with band energies (12 atoms, 3×3×3 k-mesh, bands at 10 k-points, spin-polarised): 12 min on 16 vCPUs (Intel Xeon).", "PBEsol+U single point (12 atoms, 8 k-points, spin-polarised): 46 s on 4 vCPUs (Intel Xeon).", "HSE06 single point (12 atoms, 3×3×3 k-mesh, spin-polarised): 6.3 min on 16 vCPUs (Intel Xeon).", "Together these used 4.9 vCPU-hours."]}}